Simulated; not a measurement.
{"formula": "Hf3TaB4", "space_group": "Pm", "property": "optical response and colour of a metal", "method": {"name": "r²SCAN", "program": "dft", "known_error": "In our tests on 21 metals, its reflectance near 633 nm missed the measured one by 4 percentage points in the median, but by 19 to 28 in copper, TiN and AuAl₂, and in an earlier test by 38 in VN."}, "notes": ["The spectrum is that of independent particles, without local fields or spin–orbit coupling. The free electrons' damping isn't calculated, but taken as 0.1 eV. The transitions between bands are smeared by 0.1 eV, and their lifetimes, which would smooth peaks and dips, are left out.", "A reflectance is a flat surface's at normal incidence, and the colour is that of its mirror reflection in daylight. They and ε are means over polarisations. The film is free-standing and has that mean ε, and the sunlight is AM1.5G. The sphere is far smaller than the wavelength, and a value for a range is a mean over photon energy.", "The lowest plasmon is taken as the first energy at which ε₁ rises through zero with an ε₂ under 2, or under 5 if that zero is sharp. The strongest peak of energy loss can lie far higher. Over 8 eV ε₁ often grazes zero, so the plasmon can be many eV wide, and another zero could have counted. Its energy hasn't been tested against measurement."], "structure": {"cell": {"a": 4.866, "b": 3.183, "c": 6.426, "beta": 90.68}, "sites": [["Hf", "1a", 0, 0, 0], ["Hf", "1a", 0.2516, 0, 0.4936], ["Hf", "1b", 0.5031, 0.5, 0.8498], ["Ta", "1b", 0.7499, 0.5, 0.3529], ["B", "1a", 0.4796, 0, 0.1472], ["B", "1a", 0.7761, 0, 0.6385], ["B", "1b", 0.2898, 0.5, 0.2029], ["B", "1b", 0.9693, 0.5, 0.6975]], "relaxed_in": "r²SCAN", "starting_structure": "a guess, made by putting other elements into another crystal's structure, and relaxing or resizing it with learned potentials"}, "values": {"unscreened_plasma_energy_of_free_electrons_eV": 4.66, "least_unscreened_plasma_energy_over_polarisations_eV": 3.48, "polarisation_of_plasmon_and_onset": "in the direction in which the crystal conducts best", "lowest_plasmon_eV": 21.18, "interband_onset_eV": null, "reflectance_percent": {"450 nm": 45, "550 nm": 46, "633 nm": 45, "650 nm": 44}, "permittivity_at_633_nm": {"ε1": 9.9, "ε2": 15}, "interband_ε2": {"0.5 eV": 30, "0.75 eV": 14, "1 eV": 11, "1.25 eV": 9.9, "1.5 eV": 11, "2 eV": 15, "3 eV": 14, "5 eV": 9.7}, "colour_CIELAB": {"L*": 73, "a*": -1, "b*": 1, "C*": 2}, "sunlight_absorbed_by_an_opaque_piece_percent": 50, "daylight_through_a_10_nm_film_percent": 26, "width_of_hyperbolic_range_eV": 0.0, "absorption_of_a_small_sphere_in_water_um2_per_um3": {"400 to 700 nm": 12, "700 to 1350 nm": 7.0}, "mean_interband_ε2_from_800_to_2500_nm": 13}, "ground_state": {"method": "r²SCAN", "program": "dft", "energy_above_hull_meV_per_atom": 12, "magnetic_order": "none"}, "notes_on_the_results": {"notes": ["The free electrons' plasma energy is 4.66 eV (6.3 along b, 3.6 at 25° from a and 3.5 at 24° from c). The plasmon is given for light polarised in the direction in which the crystal conducts best. That polarisation's ε₁ first rises through zero at 1.58 eV, but with an ε₂ of 11 that is too damped to count as a plasmon. The lowest zero that is sharp, or has little loss, is the plasmon at 21.18 eV.", "Up to 8 eV, the mean ε₂ of the transitions between bands has a local peak of 17 at 2.4 eV. For light polarised in the direction in which the crystal conducts best, the ε₂ of the transitions between bands is already over 1 at 0.3 eV, the lowest energy that is looked at, so no onset is given. A clear window, in which it stays under 1 just above the plasmon, is looked for only where the plasmon lies under 5 eV.", "At 633 nm, depending on the polarisation, the reflectance runs from 43 to 46%, a contrast of 3 points.", "The absorption of a small sphere of it in water has no strong, clear peak between 0.5 and 5 eV, but rises to 43 μm² per μm³ by 5 eV. The sphere's plasmon needs ε₁ near −3.5 and a small ε₂.", "From 0.87 eV to 1.58 eV, ε₁ is negative for one polarisation and positive for another, and that is the widest of several such stretches. But to count as hyperbolic it has to be larger in size than ε₂ in both, and no such range is 0.05 eV wide. Within that stretch it comes nearest at 1.28 eV, where ε is −9.2 + 9.8i along b and 10 + 11i nearly perpendicular to the bc plane."]}, "run_times": {"this_property": ["r²SCAN single point with independent-particle optics (8 atoms, 600 k-points, 300-point k-mesh for the optics, 106 bands, k·p interpolation between the k-points): 93 s on 4 vCPUs (AMD EPYC)."]}}